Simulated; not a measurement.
{"formula": "Cu2GeSiAs4", "space_group": "I-4", "property": "electric field gradients and quadrupole couplings", "method": {"name": "r²SCAN", "program": "dft", "known_error": "In our tests on 74 crystals, 83 quadrupole couplings of various elements lay typically 10% from the measured ones, and within 25% four times in five, though small ones can be far off."}, "notes": ["The gradients are for atoms at rest. Vzz is the tensor's principal value of largest size. A coupling is the size of eQVzz/h, for the isotope's tabulated quadrupole moment Q (Stone, IAEA, INDC(NDS)-0833, 2021). A site's number counts its element's sites in the structure's order."], "caution": "Some of these results are doubtful; see the notes after them.", "values": {"sites": {"Cu1": {"Vzz_1e21_V_per_m2": 0.56, "asymmetry": 0.0, "Vzz_axis": "along c", "isotope": "63Cu", "quadrupole_coupling_size_MHz": 2.96, "highest_NQR_line_MHz": 1.48}, "Cu2": {"Vzz_1e21_V_per_m2": 0.57, "asymmetry": 0.0, "Vzz_axis": "along c", "isotope": "63Cu", "quadrupole_coupling_size_MHz": 3.04, "highest_NQR_line_MHz": 1.52}, "Ge": {"Vzz_1e21_V_per_m2": 0.09, "asymmetry": 0.0, "isotope": "73Ge", "quadrupole_coupling_size_MHz": 0.411, "highest_NQR_line_MHz": 0.068}, "Si": {"Vzz_1e21_V_per_m2": 0.21, "asymmetry": 0.0}, "As": {"Vzz_1e21_V_per_m2": 11.8, "asymmetry": 0.96, "isotope": "75As", "quadrupole_coupling_size_MHz": 88.8, "highest_NQR_line_MHz": 50.8}}}, "structure": {"cell": {"a": 5.553, "c": 10.791}, "sites": [["Cu", "2a", 0, 0, 0], ["Cu", "2c", 0, 0.5, 0.25], ["Ge", "2b", 0, 0, 0.5], ["Si", "2d", 0, 0.5, 0.75], ["As", "8g", 0.2402, 0.2431, 0.1282]], "relaxed_in": "r²SCAN", "starting_structure": "a calculated one from the Open Quantum Materials Database"}, "ground_state": {"method": "r²SCAN", "program": "dft", "energy_above_hull_meV_per_atom": 40, "magnetic_order": "none"}, "notes_on_the_results": {"notes": ["By Löwdin's projections, Cu1's d orbitals hold 9.67 electrons, and dxy + dx²−y² − (dxz + dyz)/2 − dz² is 0.00, with z along the axis of Vzz; Cu2's d orbitals hold 9.67 electrons, and dxy + dx²−y² − (dxz + dyz)/2 − dz² is −0.05, with z along the axis of Vzz. These counts move charge from anions to cations, so they compare only between sites with like neighbours, and to about 0.03 electron. A positive imbalance makes Vzz more positive, but uneven p orbitals, which aren't counted, often outweigh it.", "At Ge, Si and As, a coarser mesh of k-points may change the gradient by up to a quarter, or by 0.04 × 10²¹ V/m² where it is small.", "Where the asymmetry is near 1, Vzz's sign and axis say little."]}, "run_times": {"this_property": ["r²SCAN single point with electric field gradients, 2 runs (8 atoms): 10 s (1,152 k-points) and 30 s (15×15×15 k-mesh) on 16 vCPUs (AMD EPYC).", "r²SCAN single point (8 atoms, 600 k-points): 30 s on 4 vCPUs (AMD EPYC).", "Together these used 13 vCPU-minutes."]}}